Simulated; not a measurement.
{"formula": "CaRh4O8", "space_group": "R-3m", "property": "relaxed structure and formation energy", "method": {"name": "r²SCAN", "program": "dft", "known_error": "On oxides and halides in our tests, it missed measured formation enthalpies by 0.07 eV per atom and volumes by 1% on average. Its competing phases and elements may have used any of our builds. Put on one zero, their energies agreed within 0.13 meV per atom in nine of ten, but about one magnetic run in fifty ended in another state."}, "notes": ["A learned potential took the relaxation's first steps, and DFT finished it. No distortion of lower symmetry was looked for, except any that an order of spins or orbitals brings, so the crystal may be unstable against one.", "The hull is built from a list of measured and predicted phases of these elements, in the same method. Most of those were relaxed by a learned potential and then loosely by DFT, which in a few left the potential's cell as it was.", "In our tests the cohesive energies of 22 transition metals missed by 0.4 eV per atom on average, and a compound carries its elements' errors in proportion.", "The states at the Fermi level are averaged over about 0.1 eV.", "A label such as Rh1 counts that element's sites, in the structure's order.", "The formation energy is relative to fcc Ca, fcc Rh and O₂ molecules.", "Our list of phases has no other structure of this formula, so none was compared."], "values": {"formation_energy_eV_per_atom": -1.257, "energy_above_hull_meV_per_atom": 85, "cohesive_energy_eV_per_atom": 4.84, "band_gap_eV": 0.0, "states_at_fermi_level_per_eV_per_atom": 0.33, "unenhanced_sommerfeld_coefficient_mJ_per_K2_per_mol_of_atoms": 0.79, "density_g_per_cm3": 5.63, "volume_Å3_per_atom": 13.16, "magnetic_order": "none", "dimensions_of_bonding": 3, "is_polar": false, "nearest_neighbours_Å": {"Rh–O": 1.98, "Ca–O": 2.4}, "neighbours": {"Ca": "6 O at 2.40 Å [CaO₆ octahedron, angles 79 to 101°]", "Rh1": "6 O at 2.04 Å [RhO₆ octahedron, angles 82 to 98°]", "Rh2": "6 O (2 at 1.98 and 4 at 2.03 Å) [RhO₆ octahedron, angles 80 to 100°]", "O1": "3 Rh at 1.98 Å", "O2": "3 Rh (2 at 2.03 and 1 at 2.04 Å) and 1 Ca at 2.40 Å"}, "shortest_distances_of_other_pairs_Å": {"Rh–Rh": 3.06, "Ca–Rh": 3.18}, "lowest_mixture_of_other_formulas": [{"formula": "CaRh3O6", "space_group": "P2_1/c", "share_of_atoms": 0.769, "formation_energy_eV_per_atom": -1.457, "structure_is_by_analogy": true}, {"formula": "RhO2", "space_group": "P4_2/mnm", "share_of_atoms": 0.231, "formation_energy_eV_per_atom": -0.956, "structure_is_from": "the Materials Project"}], "energy_above_that_mixture_meV_per_atom": 85}, "structure": {"cell": {"a": 6.118, "c": 15.831}, "sites": [["Ca", "3a", 0, 0, 0], ["Rh", "3b", 0, 0, 0.5], ["Rh", "9d", 0.5, 0, 0.5], ["O", "6c", 0, 0, 0.2227], ["O", "18h", 0.1664, 0.8336, 0.103]], "relaxed_in": "r²SCAN", "before_relaxation": {"source": "a calculated one from the Alexandria database", "space_group": "R-3m", "cell": {"a": 6.219, "c": 15.935}, "sites": [["Ca", "3a", 0, 0, 0], ["Rh", "3b", 0, 0, 0.5], ["Rh", "9d", 0.5, 0, 0.5], ["O", "6c", 0, 0, 0.2228], ["O", "18h", 0.1665, 0.8335, 0.1029]]}}, "notes_on_the_results": {"notes": ["Through its 6 O, Ca shares edges with 6 Rh, and corners with 6 Rh. Through its 6 O, Rh1 shares edges with 6 Rh, and corners with 6 Ca. Through its 6 O, Rh2 shares edges with 2 Ca and 6 Rh.", "The relaxed crystal is itself among the listed phases, one built by analogy with a form of CaCo₄O₈.", "No lower state came from starting with parallel or opposed spins."]}, "run_times": {"relaxation_and_ground_state": ["The learned potential PET-MAD, first guess at the structure, which DFT may not use (13 atoms): 16 s on 4 vCPUs (AMD EPYC).", "r²SCAN single point, 7 runs (13 atoms): from 8 s (196 k-points, light settings) to 19 s (196 k-points, spin-polarised, light settings) on 4 vCPUs (AMD EPYC), summing to 1.8 min.", "r²SCAN single point, 4 runs (spin-polarised, light settings): from 9 s (13 atoms, 196 k-points) to 17 s (26 atoms, 98 k-points) on 16 vCPUs (AMD EPYC), summing to 46 s.", "r²SCAN relaxation (13 atoms, 6×6×6 k-mesh, 5 steps): 8 s on 16 vCPUs (AMD EPYC).", "r²SCAN single point with band energies (13 atoms, 320 k-points, bands at 162 k-points): 10 s on 16 vCPUs (AMD EPYC).", "Together these used 25 vCPU-minutes."]}}